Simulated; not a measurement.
{"formula": "Ag2Zr(SeO3)2F2", "space_group": "Cmce", "property": "point defect", "of": {"defect": "Al on Zr's site"}, "method": {"name": "r²SCAN supercell at one k-point, searched from several starting structures in PBEsol, corrected for its size, and set against HSE06's band edges", "program": "VASP 6.6.1, with our DFT code for the band edges and the permittivity, and pydefect 0.10.1 for the correction", "known_error": "Twenty-four acceptors' levels were 0.26 eV from measured ones on average, and mostly too deep, and localised holes were up to 0.8 eV too deep; formation energies were 0.5 eV off for Schottky and Frenkel pairs, nearly all in halides, and a like calculation of neutral oxygen vacancies was 0.8 eV off."}, "notes": ["Charges from +1 to −1 were calculated, in a supercell of 104 atoms whose images lie 9.7 Å apart. There, at one mean-value k-point, away from Γ, VASP relaxed eight defect structures with PBEsol, and then, with r²SCAN, the best at each charge that the defect held. A relaxation stops, often at its first step in the second functional, once it is predicted to gain under 4 meV more in the first or 8 meV in the second, and that gain is counted. One that runs out of steps may have up to 50 meV left. The size correction (after Kumagai and Oba) uses a static permittivity of 8.8 to 10.7 by axis.", "The remaining notes are on the crystal's structure and ground state.", "r²SCAN puts Cu's and Ag's filled d levels too high, so such a compound's gap is typically 0.8 to 1.5 eV too narrow, and can close."], "caution": "Some of these results are doubtful; see the notes after them.", "structure": {"cell": {"a": 7.404, "b": 31.432, "c": 6.29}, "sites": [["Ag", "8d", 0.2204, 0, 0], ["Ag", "8e", 0.25, 0.2328, 0.25], ["Zr", "8e", 0.25, 0.1193, 0.25], ["Se", "8f", 0, 0.0756, 0.6623], ["Se", "8f", 0, 0.182, 0.8721], ["O", "8f", 0, 0.0243, 0.7364], ["O", "8f", 0, 0.2353, 0.9161], ["O", "16g", 0.183, 0.0741, 0.491], ["O", "16g", 0.1823, 0.1685, 0.0259], ["F", "8f", 0, 0.0933, 0.1215], ["F", "8f", 0, 0.1453, 0.3869]], "relaxed_in": "r²SCAN", "starting_structure": "a measured one from the Crystallography Open Database"}, "values": {"host_band_gap_eV": 3.75, "stable_charges": [0, -1], "further_charges_may_be_stable": true, "transition_levels": [{"charges": "0/-1", "above_valence_band_eV": 1.17, "below_conduction_band_eV": 2.58, "kind": "hole localised at the defect"}], "formation_energy_with_fermi_level_at_valence_band_top_eV": {"0": 2.46, "-1": 3.63}, "formation_energy_with_fermi_level_in_mid_gap_eV": 1.75, "growth_for_these_energies": {"chemical_potentials_from_elements_at_0_K_eV": {"Al": -7.55, "Zr": -9.65}, "in_equilibrium_with": ["solid ZrF₄ from the Materials Project", "solid Zr(SeO₃)₂ (structure by analogy)", "solid AgSe₂ (structure by analogy)", "solid Ag₂Se from the Materials Project", "solid AlF₃ from the Materials Project"]}, "unpaired_electrons": {"0": 1, "-1": 0}, "capture_of_a_carrier": {"charge_before": 0, "captures": "electron", "zero_phonon_line_eV": 2.58, "relaxation_energy_eV": 0.89, "mean_phonon_energy_meV": 52, "huang_rhys_factor": null, "classical_barrier_to_nonradiative_capture_eV": 0.81, "emission_peak_if_radiative_eV": 1.69, "emission_width_at_300_K_eV": 0.58}}, "ground_state": {"method": "r²SCAN", "program": "our DFT code", "energy_above_hull_meV_per_atom": 0, "magnetic_order": "none"}, "notes_on_the_results": {"notes": ["Aligned by the mean electrostatic potential, HSE06's valence-band top lies 0.83 eV below r²SCAN's, and its conduction-band bottom 0.44 eV above r²SCAN's, whose gap is 2.48 eV with the supercell's settings. Unless it is said below, a deep level stays put while those edges move, so its depth changes by that edge's shift.", "At the level (0/−1) the hole is localised on a single Ag (one with 5 O neighbours). Its energy is taken from the orbital that it empties, in the distorted cell with that orbital filled, since r²SCAN would spread it out, and moves with the valence-band top from r²SCAN to HSE06. It isn't known whether the defect can turn positive, since no starting structure put a second hole into the first one's distortion.", "At a charge of −1, it has 2 F at 1.89 to 1.93 Å and 4 O at 1.91 to 1.94 Å, where Zr had 4 O at 2.14 Å and 4 F at 2.19 Å (of which 2 F are now 2.79 Å away), and lies 0.5 Å off the site. At a charge of 0 the defect has the localised hole. 66% of its orbital is on one Ag, with 10% on one O nearby. The Ag's 5 bonds to O, of 2.37 to 2.56 Å, change by between −0.32 and +0.10 Å. The Ag moves 0.19 Å relative to those neighbours.", "By these energies the crystal can't form from F₂ and O₂ at 1000 K and 1 bar (−1.09 eV for F and −1.10 eV for O), so the growth that needs the least of those gases is taken, whether or not it is the best.", "At a charge of 0 the defect can capture an electron from the conduction-band bottom, which frees 2.58 eV. The atoms then move, by 7.4 amu^½ Å in mass-weighted distance, and give 0.89 eV to phonons, so the emission peaks at 1.69 eV. Of that relaxation, 0.23 eV is the correction for the cell's size, mostly for the ions' polarisation beyond it. The motion and its forces are only those within the cell. By the forces that set off that motion, the phonons' mean energy is 52 meV, and so the Huang–Rhys factor is 17. That makes the band 0.51 eV wide at half its height in the cold, and 0.58 eV at 300 K. The two states' parabolas cross 0.81 eV up, which is the classical barrier to capture without light. Any error in HSE06's gap passes into these energies. Stiff modes rule the phonons' mean energy, and far softer ones the atoms' motion, so that Huang–Rhys factor can't be trusted. The electron is taken from its band's edge, though by this method it first traps itself in this crystal, by perhaps 0.20 eV, which would lower the zero-phonon line by as much. In our tests in GaN, this method's emission peaks were 0.15 to 0.9 eV too low.", "By this method a hole also traps itself in the perfect crystal, by 0.61 eV, so no more than the rest of its depth binds it to the defect.", "With the Fermi level less than 0.12 eV below the conduction-band bottom its energy is below zero, so it would form until it had pushed the Fermi level back.", "Only the nearest neighbours are listed, so longer bonds may be left out. HSE06 often makes so wide a gap too narrow, by a few tenths of an eV or, in the widest, by over 2 eV, so levels may lie further from one edge or both than is given, and one just inside the true gap may be missed. The edges' error also passes into the formation energies of charged states, and of those with a shallow or localised carrier."]}, "run_times": {"this_property": ["Our DFT code, r²SCAN single point (52 atoms, 12 k-points): 22 s on 4 vCPUs (AMD EPYC).", "Our DFT code, HSE06 single point (52 atoms, 12 k-points): 2.9 min on 32 vCPUs (AMD EPYC).", "Our DFT code, r²SCAN single point with band energies (52 atoms, 32 k-points, bands at 4 k-points): 14 s on 16 vCPUs (AMD EPYC).", "Our DFT code, r²SCAN DFPT Γ-point phonons, permittivity and Born charges with their ground state (52 atoms, 32 k-points, further k-points of its own for the field's response): 7.3 min on 16 vCPUs (AMD EPYC).", "pydefect, finite-size charge corrections, 16 runs: 2 to 5 s each on 4 vCPUs, summing to 50 s.", "Its runs, timed or not, include those on the perfect crystal, and any on an element, but not those behind its hull of competing phases."]}}